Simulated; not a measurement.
{"formula": "PdAuF4", "space_group": "C2/c", "property": "surface energy and work function", "of": {"face": "(0 1 0)", "termination": "half a plane of Au, with 2 F at 0.98 Å beneath it as cut"}, "method": {"name": "r²SCAN on a slab", "program": "dft", "known_error": "In our r²SCAN tests on four faces of Fe and Ni, work functions were 0.25 to 1.0 eV too low, and Fe's mean surface energy matched measurement; other magnets' are untested."}, "notes": ["The slab was started in the crystal's magnetic order, and no other was tried at the face.", "The surface stress is rough: in our test on one face of a metal, it went from 0.8 to 1.9 N/m with the mesh and the thickness.", "The moments are sizes, for each element's outermost atoms, however deep those lie. Each is within a sphere whose radius is about 0.4 of its atom's shortest bond, so a change in that bond at the face changes the value by that alone.", "The cut leaves half of one plane on each side, and a face that ends in a whole plane can have very different values.", "The cut breaks 6.7 Au–F (2.01 Å) bonds per nm², for the two new faces together.", "The slab is bare and stoichiometric. A learned potential (PET-OMat) chose its cut and starting positions, from which r²SCAN relaxed it. A reconstruction may have been missed, and no other thickness was tried.", "The values leave out spin–orbit coupling.", "The remaining notes are on the crystal's structure and ground state.", "Without a U, r²SCAN can turn an insulating oxide or halide with moments into a metal.", "r²SCAN can give a metal moments that are too large, or that the real one lacks, and can choose the wrong order."], "caution": "Some of these results are doubtful; see the notes after them.", "values": {"surface_energy_J_per_m2": 0.35, "work_function_eV": 7.43, "tensile_surface_stress_averaged_over_directions_N_per_m": -0.6, "outer_atoms_move_out_from_slab_middle_A": {"Au": -1.41}, "moment_within_spheres_of_topmost_atoms_μB": {"Pd": 0.61}, "their_moment_within_spheres_in_the_crystal_μB": {"Pd": 0.83}}, "structure": {"cell": {"a": 7.008, "b": 12.857, "c": 5.419, "beta": 128.07}, "sites": [["Pd", "4e", 0, 0.3109, 0.25], ["Au", "4a", 0, 0, 0], ["F", "8f", 0.1842, 0.4237, 0.2124], ["F", "8f", 0.1992, 0.1993, 0.249]], "relaxed_in": "r²SCAN", "starting_structure": "a calculated one from the Alexandria database", "slab": {"atoms": 48, "thickness_A": 12.9, "surface_cell": {"a": 5.42, "b": 11.5, "gamma": 73.7}}}, "ground_state": {"method": "r²SCAN", "program": "dft", "energy_above_hull_meV_per_atom": 95, "magnetic_order": "antiferromagnetic"}, "notes_on_the_results": {"notes": ["Relaxing forms new Au–F bonds of 1.99 Å in place of severed ones.", "It moves Au atoms by up to 1.4 Å, so the values are of a face that has rearranged, and may no longer end as it was cut.", "The atoms of so soft a crystal can stay where the learned potential left them, with forces under the limit, so the outer atoms' moves are unsure.", "The final run, on a finer mesh than the relaxation's, leaves forces of up to 0.09 eV/Å, so the moves are rough.", "Another cut of this face gives 0.45 J/m², as the mean of its two sides."]}, "run_times": {"this_property": ["The learned potential PET-OMat, first guess at the structure, which DFT may not use (24 atoms): 14 s on 4 vCPUs (AMD EPYC).", "The learned potential PET-OMat, screening and relaxations of candidate slabs, 5 runs: from 2.2 min (at most 96 atoms, 1 face) to 11 min (at most 96 atoms, 12 faces) on 16 vCPUs, summing to 22 min.", "r²SCAN relaxation in a fixed cell, 6 runs (spin-polarised, cell with vacuum): from 5.2 min (48 atoms, 28 k-points, 9 steps) to 39 min (72 atoms, 21 k-points, 14 steps) on 16 vCPUs (Intel Xeon), summing to 87 min.", "r²SCAN single point, 9 runs (spin-polarised): from 2.9 min (24 atoms, 640 k-points) to 18 min (72 atoms, 40 k-points, cell with vacuum) on 16 vCPUs (Intel Xeon), summing to 73 min.", "Together these used 49 vCPU-hours.", "These runs were for 6 cuts of its faces together."]}}